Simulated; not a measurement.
{"formula": "SrMg2MoN4", "space_group": "Pmn2_1", "property": "dielectric response", "method": {"name": "r²SCAN perturbation theory, at 0 K", "program": "dft", "known_error": "In our tests against measurements, in r²SCAN, electronic permittivities under 5, in transition metals' compounds, were typically 10% off (4 crystals), and static ones under 20 were 4% off (85, mostly measured at room temperature)."}, "notes": ["The indices and the reflectance, at normal incidence, hold well below the gap and above the vibrations, and the polarisability is by Clausius and Mossotti's relation. A single permittivity is a mean over directions, and the single index and the reflectance follow from the mean electronic permittivity. The principal indices are listed lowest first, and the birefringence is their spread.", "Tensors have x along a and y in the plane of a and b, and a Born tensor is that of the atom at its site's listed position, with a row for each direction of the field. An element's sites are numbered in the structure's order.", "The listed frequencies are harmonic, at Γ and transverse, with each degenerate set given once. Stability away from Γ wasn't calculated.", "The static permittivity is for a cell that keeps its shape, so it leaves out any part from a piezoelectric strain.", "The remaining notes are on the crystal's structure and ground state.", "The gap in r²SCAN is typically 20 to 30% too narrow, by our tests."], "caution": "Some of these results are doubtful; see the notes after them.", "structure": {"cell": {"a": 7.458, "b": 5.736, "c": 5.467}, "sites": [["Sr", "2a", 0, 0.1821, 0], ["Mg", "4b", 0.2467, 0.3286, 0.4843], ["Mo", "2a", 0, 0.8035, 0.4766], ["N", "2a", 0, 0.1313, 0.5218], ["N", "2a", 0, 0.7565, 0.1394], ["N", "4b", 0.2009, 0.6647, 0.6103]], "relaxed_in": "r²SCAN", "starting_structure": "a calculated one from the Alexandria database"}, "values": {"static_permittivity": 10.7, "electronic_permittivity": 5.0, "ionic_permittivity": 5.67, "refractive_index": 2.23, "principal_refractive_indices": [2.209, 2.244, 2.252], "birefringence": 0.043, "reflectance_below_the_gap": 0.146, "electronic_polarisability_Å3_per_formula_unit": 15.9, "static_permittivity_tensor": [[10.1, 0, 0], [0, 10.8, 0], [0, 0, 11.2]], "electronic_permittivity_tensor": [[5.07, 0, 0], [0, 4.88, 0], [0, 0, 5.04]], "born_charges_e": [{"site": "Sr", "mean": 2.47, "tensor": [[2.81, 0, 0], [0, 2.2, -0.15], [0, -0.27, 2.41]]}, {"site": "Mg", "mean": 2.16, "tensor": [[2.04, -0.3, -0.35], [0.28, 2.29, 0.18], [0.45, -0.21, 2.15]]}, {"site": "Mo", "mean": 3.28, "tensor": [[3.39, 0, 0], [0, 3.0, -0.3], [0, -0.36, 3.46]]}, {"site": "N1", "mean": -2.41, "tensor": [[-1.5, 0, 0], [0, -3.92, -0.4], [0, -0.29, -1.8]]}, {"site": "N2", "mean": -2.45, "tensor": [[-1.45, 0, 0], [0, -1.57, -0.26], [0, -0.26, -4.32]]}, {"site": "N3", "mean": -2.61, "tensor": [[-3.67, 1.12, -0.96], [0.76, -2.14, 0.36], [-1.05, 0.49, -2.02]]}], "infrared_active_frequencies_cm-1": [105, 122, 152, 161, 177, 177, 180, 253, 261, 262, 288, 302, 314, 318, 327, 345, 362, 363, 390, 406, 415, 427, 461, 479, 480, 511, 514, 517, 675, 698, 713, 734, 748, 885, 896], "permittivity_that_each_adds": [0.0, 0.01, 0.51, 0.41, 0.18, 0.2, 0.12, 0.0, 0.01, 0.18, 0.51, 0.29, 0.22, 0.14, 0.15, 0.07, 0.11, 0.06, 0.03, 0.02, 0.03, 0.05, 0.1, 0.07, 0.28, 0.09, 0.13, 0.21, 0.01, 0.55, 0.3, 0.6, 0.03, 0.0, 0.02], "other_optical_frequencies_cm-1": [101, 178, 223, 246, 303, 359, 415, 483, 521, 794], "highest_polar_longitudinal_frequency_cm-1": 905}, "ground_state": {"method": "r²SCAN", "program": "dft", "energy_above_hull_meV_per_atom": 25, "magnetic_order": "none"}, "notes_on_the_results": {"notes": ["The k-mesh may be coarse for the vibrations. It wasn't refined further, since a small error in their forces would change the static permittivity by under 4%.", "Of the 5.67 that the ions add to the mean permittivity, 0.60 comes from the vibration at 734 cm⁻¹ (kinetic energy 84% N and 16% Mo), 0.55 from that at 698 cm⁻¹ (85% N and 15% Mo) and 0.51 from that at 152 cm⁻¹ (55% Sr, 29% Mo and 11% N). The polar vibrations' mean frequency, weighted by what each adds and taken over inverse squares, is 266 cm⁻¹.", "The lowest optical vibration's kinetic energy is 68% Sr, 17% N and 14% Mo, and the highest one's 97% N."]}, "run_times": {"this_property": ["r²SCAN DFPT Γ-point phonons, permittivity and Born charges with their ground state (16 atoms, 36 k-points, further k-points of its own for the field's response): 27 s on 16 vCPUs (AMD EPYC)."]}}